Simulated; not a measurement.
{"formula": "CdZn3Se4", "space_group": "P-43m", "property": "band gap", "method": {"name": "HSE06, without phonons or spin–orbit coupling, but for the values that name the coupling", "program": "dft", "known_error": "In our tests on 150 semiconductors to which it gave 1 to 4 eV, HSE06 missed the measured gap by 0.3 eV on average, and was up to about 1 eV too narrow in ionic ones."}, "notes": ["The change that spin–orbit coupling makes to the gap is from HSE06 made self-consistent with it.", "In our tests on 16 gaps under 4 eV, HSE06 with the coupling was 0.2 eV narrower than measured on average, and it can be 1 eV narrower in an ionic crystal."], "caution": "The crystal's structure or ground state is in some doubt; see the notes after the results.", "structure": {"cell": {"a": 5.783}, "sites": [["Cd", "1a", 0, 0, 0], ["Zn", "3c", 0, 0.5, 0.5], ["Se", "4e", 0.2615, 0.2615, 0.2615]], "relaxed_in": "r²SCAN", "starting_structure": "a calculated one from the Materials Project"}, "values": {"band_gap_eV": 2.1, "gap_type": "direct", "valence_top_at": "Γ", "conduction_bottom_at": "Γ", "least_direct_gap_eV": 2.1, "band_gap_with_spin_orbit_eV": 1.96, "least_direct_gap_with_spin_orbit_eV": 1.96}, "measured": ["Measured on Zn3CdSe4 (alloy, F-43m): band gap 2.46 eV (film, 15 K, photoluminescence)."], "ground_state": {"method": "r²SCAN", "program": "dft", "energy_above_hull_meV_per_atom": 14, "band_gap_eV": 1.57, "magnetic_order": "none"}, "notes_on_the_results": {"notes": ["The remaining notes are on the crystal's structure and ground state.", "Learned potentials relaxed some other structures of this formula and put them higher, and DFT didn't calculate them, so one may still be lower."]}, "run_times": {"this_property": ["HSE06 single point (8 atoms, 54 k-points): 16 s on 16 vCPUs (AMD EPYC).", "r²SCAN+SOC single point with band energies (8 atoms, 32 k-points, with a search for the band edges): 68 s on 16 vCPUs (Intel Xeon).", "HSE06+SOC single point (8 atoms, 54 k-points): 78 s on 16 vCPUs (AMD EPYC).", "Together these used 43 vCPU-minutes."]}}